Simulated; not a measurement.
{"material": "amorphous SiO₂/largely crystalline HfO₂ with an oxide layer of 75% Sr and 25% Ta", "family": "dipole layers between amorphous silica and largely crystalline hafnia", "design": {"dopant": "Sr", "codopant": "Ta", "share": 25}, "added_cations_1e14_per_cm2": {"Sr": 5.44, "Ta": 1.81}, "method": "Learned potentials made this structure. NEP89 quenched the two films, and PET-MAD relaxed them, and then, with every mass set to 25 u, melted the middle of the stack at 5000 K, held it at 3200 K for 4.5 ps, cooled it to 1400 K in 9 ps and then to 100 K, and relaxed it. r²SCAN at 500 eV (PAW, Γ point, dipole correction) then relaxed it for up to 12 steps, towards 0.12 eV/Å. Atoms tagged 0 stayed where the potentials put them, and those tagged 2 moved as one body. The undoped stacks' and crystalline oxides' values were calculated beforehand in the DFT code, with the same PAW files. A threshold shift is the vacuum step of a blank, which is the same stack with a layer of HfO₂, less this stack's.", "check_against_measurements": "This method missed its check: for six elements, differences between mean shifts were 0.32 V off, where 0.25 was allowed and predicting no change gives 0.44. That supports a large change's direction, and not its size. The other quantities are unchecked. Measured with Sr alone, in other stacks: the most negative of five caps of unknown dose (Kirsch et al., Applied Physics Letters, 2008), whose shifts were 0.25 to 0.6 V in size (Sivasubramani et al., VLSI Symposium 2007).", "limits": "There is no silicon channel, gate metal or fixed charge, and the layer was put at the interface by hand. The potentials have no explicit long-range electrostatics. PET-MAD's energies favour large dipoles more than r²SCAN's do, so it probably exaggerates differences between layers. The slab's free faces can set its gap. The melt's height is fixed by an assumed volume for each oxide, which the added thickness mostly repeats.", "note": "This is one small glass. Its step scatters from glass to glass by 0.6 to 1.2 V, depending on the layer, so only the mean of many is a prediction. A state's shares are as the DFT code divides it among the atoms, and another division would give other shares.", "zero_of_the_shifts": "The blank only adds HfO₂ to HfO₂, which should shift nothing, yet its vacuum step lies 0.26 ± 0.05 V from that of the stack with no layer, for an unknown cause. So the zero of these shifts is unsure by about that much, and those from the blank were mostly more negative than the measured ones.", "threshold_shift_of_all_cells_V": {"mean": -0.908, "standard_error": 0.078, "cells": 128, "mean_from_the_stack_with_no_layer": -0.643}, "r2SCAN": {"vacuum_step_hafnia_less_silica_eV": 0.499, "slab_gap_eV": 3.451, "highest_filled_state_shares": {"Si": 0.0, "O": 0.95, "Hf": 0.04, "Sr": 0.0, "Ta": 0.0}, "lowest_empty_state_shares": {"Si": 0.03, "O": 0.33, "Hf": 0.0, "Sr": 0.01, "Ta": 0.62}, "threshold_shift_V": -2.365, "largest_force_left_eV_per_angstrom": 0.104, "dopants": {"Sr": {"effective_coordination_number": 5.44, "oxygen_bond_angstrom": 2.549, "share_of_its_oxygens_on_Si": 0.54, "share_of_its_oxygens_on_Hf": 0.57}, "Ta": {"effective_coordination_number": 4.8, "oxygen_bond_angstrom": 1.937, "share_of_its_oxygens_on_Si": 0.73, "share_of_its_oxygens_on_Hf": 0.27}}, "Si_O_Si_bridges": 41, "oxygens_on_one_Si": 14, "O_O_bonds": 0}, "structure_from_the_learned_potentials": {"cell_angstrom": [10.5, 10.5, 29.0], "elements": "Si O O O O Si O Si O O O O O O O O Si O O O O Si Si O Si Si Si Si O O O O O O O O O Si O O O Si Si O O O Si O Si Si Si Si O O Si O O O O O O O Si Si O O Si Si O Si O O O O O O O Hf O O O O O O Hf Hf Hf Hf Hf Hf Hf O O Hf Hf Hf Hf Hf Hf Hf Hf Hf Hf O O O O O Hf O O O Hf O O Hf O O O O O O O O O O O O O Hf O O Hf O O O O O Hf O O O O O O O O O Sr O Ta O Sr O Sr Sr O O Sr O Sr O Ta", "tags": "0000011001100101111111111000100010000001101111100111010010010100111111102211121211121211122221211111122122122111212211122212221222112222111221121111111111111111111", "positions_angstrom": [[9.438, 1.567, 7.261], [3.667, 6.087, 7.421], [10.252, 8.343, 5.641], [7.912, 2.169, 7.414], [0.241, 3.894, 8.542], [1.704, 0.561, 11.037], [4.471, 1.616, 13.636], [0.986, 3.529, 7.169], [6.335, 0.138, 7.176], [6.841, 5.644, 11.644], [6.674, 9.203, 13.87], [3.45, 8.221, 8.944], [4.907, 9.695, 5.284], [9.97, 9.855, 14.264], [9.073, 8.654, 8.14], [9.58, 5.465, 13.366], [0.504, 5.383, 12.591], [5.811, 0.688, 11.48], [0.432, 5.466, 10.911], [5.275, 7.369, 16.5], [4.214, 9.645, 12.908], [6.361, 6.873, 10.686], [4.432, 0.68, 12.341], [1.401, 6.586, 13.164], [10.046, 4.883, 9.641], [6.342, 1.71, 7.531], [2.511, 9.424, 8.354], [1.383, 8.343, 5.844], [0.5, 1.624, 10.959], [2.467, 2.821, 7.292], [5.47, 8.047, 7.224], [5.261, 2.635, 6.715], [7.743, 3.68, 13.501], [9.355, 0.16, 6.481], [1.267, 4.969, 6.495], [10.402, 2.577, 6.405], [9.43, 6.233, 8.881], [3.481, 10.419, 5.696], [10.253, 1.352, 8.655], [1.907, 10.125, 9.694], [5.341, 6.502, 9.449], [2.72, 5.62, 6.174], [5.493, 6.366, 15.262], [9.235, 3.581, 10.294], [5.986, 1.783, 9.105], [5.578, 7.929, 11.627], [1.176, 3.095, 14.158], [7.583, 8.795, 5.896], [6.082, 9.27, 6.36], [6.69, 1.705, 10.555], [5.429, 8.532, 13.128], [9.139, 7.75, 9.486], [2.229, 6.995, 5.41], [1.345, 10.071, 12.313], [9.071, 9.065, 6.552], [2.196, 9.582, 5.126], [5.569, 2.431, 15.97], [1.453, 8.596, 7.45], [3.56, 4.339, 5.508], [7.629, 7.656, 10.106], [3.37, 10.364, 7.336], [10.172, 8.218, 10.578], [4.518, 7.212, 8.233], [3.714, 2.834, 6.195], [1.815, 10.293, 15.069], [8.266, 1.234, 10.472], [0.842, 0.075, 13.818], [6.674, 4.19, 12.41], [4.827, 7.312, 14.036], [9.669, 1.991, 10.081], [6.568, 3.164, 11.178], [3.457, 1.497, 5.265], [0.254, 9.857, 21.848], [3.759, 2.083, 22.056], [1.339, 3.983, 12.822], [1.89, 0.496, 19.468], [5.562, 0.727, 19.876], [7.257, 0.61, 23.437], [7.034, 6.052, 18.045], [7.253, 9.856, 21.85], [2.59, 3.072, 15.023], [5.563, 5.887, 20.062], [5.523, 3.35, 20.19], [5.505, 7.017, 23.868], [7.289, 4.788, 19.711], [3.757, 0.609, 23.435], [8.885, 2.178, 18.21], [7.297, 9.999, 19.656], [2.035, 7.554, 18.476], [2.006, 8.448, 22.332], [9.006, 3.201, 22.352], [9.004, 4.575, 23.821], [2.007, 1.76, 23.872], [8.713, 7.157, 17.876], [5.506, 8.447, 22.332], [0.152, 9.969, 19.803], [0.218, 9.414, 16.339], [5.541, 2.104, 18.322], [5.461, 7.317, 18.608], [3.897, 4.579, 19.721], [3.8, 10.178, 19.64], [7.255, 5.867, 23.447], [3.755, 5.868, 23.446], [5.515, 8.704, 20.19], [9.005, 7.016, 23.867], [5.504, 9.822, 23.799], [7.226, 3.362, 18.29], [2.003, 4.575, 23.821], [5.507, 3.199, 22.353], [3.583, 6.219, 18.563], [9.217, 5.773, 16.352], [4.077, 0.719, 17.799], [0.255, 5.866, 23.445], [2.032, 3.766, 20.181], [3.754, 4.607, 21.867], [0.256, 0.61, 23.435], [9.081, 0.742, 19.672], [7.216, 8.548, 18.255], [8.472, 2.905, 16.047], [0.255, 4.608, 21.866], [5.505, 4.575, 23.821], [7.256, 4.609, 21.866], [1.936, 8.542, 20.228], [0.256, 2.086, 22.057], [9.008, 9.82, 23.8], [2.004, 7.016, 23.866], [9.042, 8.402, 16.172], [3.756, 7.331, 22.05], [0.255, 7.33, 22.049], [9.006, 8.446, 22.332], [0.979, 5.888, 18.342], [8.958, 3.41, 20.193], [2.008, 3.199, 22.352], [9.007, 1.759, 23.874], [7.255, 7.33, 22.049], [7.258, 2.085, 22.058], [10.15, 0.658, 17.102], [5.245, 4.132, 13.187], [0.173, 4.576, 19.658], [5.509, 1.76, 23.874], [2.007, 9.822, 23.801], [9.069, 5.924, 19.529], [8.949, 8.76, 20.267], [3.751, 9.856, 21.847], [1.844, 8.049, 16.482], [0.623, 1.67, 13.719], [0.107, 8.598, 18.277], [0.198, 3.907, 15.134], [7.783, 0.551, 15.441], [6.996, 5.856, 14.898], [4.538, 3.255, 14.734], [3.988, 3.43, 18.102], [1.871, 7.801, 11.197], [7.221, 0.802, 17.848], [8.674, 7.73, 13.837], [3.946, 9.452, 15.989], [3.805, 8.704, 18.287], [3.173, 1.138, 11.393], [1.85, 5.768, 15.706], [0.047, 3.279, 18.161], [2.011, 2.062, 17.612], [4.414, 5.11, 15.44], [8.731, 4.466, 15.092]]}, "structure_after_r2SCAN": {"cell_angstrom": [10.5, 10.5, 29.0], "elements": "Si O O O O Si O Si O O O O O O O O Si O O O O Si Si O Si Si Si Si O O O O O O O O O Si O O O Si Si O O O Si O Si Si Si Si O O Si O O O O O O O Si Si O O Si Si O Si O O O O O O O Hf O O O O O O Hf Hf Hf Hf Hf Hf Hf O O Hf Hf Hf Hf Hf Hf Hf Hf Hf Hf O O O O O Hf O O O Hf O O Hf O O O O O O O O O O O O O Hf O O Hf O O O O O Hf O O O O O O O O O Sr O Ta O Sr O Sr Sr O O Sr O Sr O Ta", "tags": "0000011001100101111111111000100010000001101111100111010010010100111111102211121211121211122221211111122122122111212211122212221222112222111221121111111111111111111", "positions_angstrom": [[9.438, 1.567, 7.261], [3.667, 6.087, 7.421], [10.252, 8.343, 5.641], [7.912, 2.169, 7.414], [0.241, 3.894, 8.542], [1.685, 0.662, 10.956], [4.273, 1.484, 13.665], [0.986, 3.529, 7.169], [6.335, 0.138, 7.176], [6.673, 5.73, 11.668], [6.444, 9.247, 13.707], [3.45, 8.221, 8.944], [4.907, 9.695, 5.284], [9.754, 9.931, 14.025], [9.073, 8.654, 8.14], [9.404, 5.493, 13.19], [0.382, 5.466, 12.528], [5.784, 0.843, 11.529], [0.428, 5.522, 10.856], [4.959, 7.476, 16.15], [4.028, 9.65, 12.608], [6.355, 6.913, 10.618], [4.335, 0.739, 12.256], [1.225, 6.667, 13.163], [10.047, 4.902, 9.626], [6.342, 1.71, 7.531], [2.511, 9.424, 8.354], [1.383, 8.343, 5.844], [0.508, 1.746, 10.891], [2.467, 2.821, 7.292], [5.47, 8.047, 7.224], [5.261, 2.635, 6.715], [7.563, 3.691, 13.39], [9.355, 0.16, 6.481], [1.267, 4.969, 6.495], [10.402, 2.577, 6.405], [9.43, 6.233, 8.881], [3.481, 10.419, 5.696], [10.253, 1.352, 8.655], [1.905, 10.162, 9.661], [5.398, 6.47, 9.365], [2.72, 5.62, 6.174], [5.257, 6.431, 14.968], [9.202, 3.626, 10.257], [5.954, 1.745, 9.088], [5.528, 8.071, 11.372], [0.967, 3.18, 14.046], [7.583, 8.795, 5.896], [6.082, 9.27, 6.36], [6.666, 1.783, 10.533], [5.261, 8.571, 12.891], [9.192, 7.752, 9.485], [2.229, 6.995, 5.41], [1.281, 10.223, 12.246], [9.071, 9.065, 6.552], [2.196, 9.582, 5.126], [5.424, 2.547, 15.784], [1.453, 8.596, 7.45], [3.56, 4.339, 5.508], [7.699, 7.634, 10.148], [3.37, 10.364, 7.336], [10.249, 8.252, 10.534], [4.518, 7.212, 8.233], [3.714, 2.834, 6.195], [1.53, 10.511, 14.965], [8.24, 1.29, 10.469], [0.604, 0.23, 13.675], [6.511, 4.222, 12.309], [4.623, 7.289, 13.66], [9.641, 2.044, 10.061], [6.558, 3.303, 10.982], [3.457, 1.497, 5.265], [-0.1, 9.987, 21.518], [3.404, 2.213, 21.727], [1.227, 4.074, 12.74], [1.559, 0.614, 19.191], [5.213, 0.867, 19.605], [6.903, 0.741, 23.107], [6.712, 6.223, 17.772], [6.899, 9.987, 21.52], [2.382, 3.06, 14.879], [5.184, 6.02, 19.732], [5.147, 3.487, 19.858], [5.151, 7.148, 23.538], [6.942, 4.943, 19.405], [3.402, 0.739, 23.106], [8.552, 2.327, 18.015], [6.935, 10.142, 19.361], [1.721, 7.689, 18.199], [1.651, 8.578, 22.003], [8.652, 3.331, 22.023], [8.65, 4.705, 23.492], [1.652, 1.891, 23.542], [8.372, 7.377, 17.691], [5.151, 8.578, 22.003], [-0.203, 10.125, 19.467], [-0.063, 9.492, 16.113], [5.21, 2.244, 18.055], [5.114, 7.444, 18.286], [3.537, 4.707, 19.379], [3.469, 10.296, 19.352], [6.9, 5.997, 23.117], [3.4, 5.998, 23.117], [5.162, 8.831, 19.867], [8.65, 7.147, 23.538], [5.15, 9.952, 23.47], [6.886, 3.513, 18.001], [1.649, 4.705, 23.492], [5.152, 3.33, 22.024], [3.257, 6.318, 18.143], [8.9, 5.901, 16.169], [3.765, 0.843, 17.505], [-0.099, 5.997, 23.116], [1.7, 3.866, 19.859], [3.399, 4.738, 21.538], [-0.098, 0.741, 23.106], [8.711, 0.872, 19.474], [6.825, 8.727, 17.913], [8.293, 2.967, 15.871], [-0.1, 4.739, 21.536], [5.151, 4.706, 23.491], [6.902, 4.74, 21.537], [1.617, 8.68, 19.922], [-0.099, 2.216, 21.727], [8.654, 9.95, 23.471], [1.65, 7.147, 23.536], [8.717, 8.552, 15.935], [3.401, 7.461, 21.721], [-0.1, 7.461, 21.719], [8.651, 8.576, 22.003], [0.704, 5.994, 18.101], [8.607, 3.538, 19.875], [1.653, 3.33, 22.023], [8.652, 1.89, 23.545], [6.901, 7.46, 21.72], [6.903, 2.215, 21.728], [9.887, 0.681, 17.016], [5.024, 3.996, 12.947], [-0.155, 4.699, 19.362], [5.154, 1.89, 23.545], [1.652, 9.952, 23.471], [8.738, 6.042, 19.246], [8.588, 8.841, 19.875], [3.396, 9.986, 21.518], [1.536, 8.141, 16.195], [0.295, 1.81, 13.573], [-0.194, 8.659, 18.01], [0.028, 4.02, 15.033], [7.494, 0.612, 15.257], [6.754, 5.909, 14.635], [4.323, 3.277, 14.574], [3.644, 3.565, 17.741], [1.934, 7.911, 11.34], [6.907, 0.945, 17.61], [8.465, 7.769, 13.67], [3.674, 9.61, 15.715], [3.471, 8.831, 17.974], [3.148, 1.273, 11.263], [1.77, 5.768, 15.706], [-0.27, 3.386, 17.891], [1.663, 2.139, 17.337], [4.206, 5.157, 15.153], [8.549, 4.548, 14.944]]}, "run_times": ["melt and quench of 2 cells with the learned potential PET-MAD, 64 runs (163 atoms): 2,571 to 5,003 s each on 4 vCPUs (AMD EPYC, Intel Xeon).", "r²SCAN relaxation, 128 runs (163 atoms): 130 to 856 s each on 16 vCPUs (AMD EPYC, Intel Xeon).", "HSE06 single point, 4 runs (163 atoms): 419 to 709 s each on 16 vCPUs (AMD EPYC, Intel Xeon)."]}